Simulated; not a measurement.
{"formula": "YBiF6", "space_group": "Fm-3m", "property": "surface energy and band edges", "of": {"face": "(1 0 0)", "termination": "F, with YBiF4 at 2.18 Å beneath it as cut"}, "method": {"name": "r²SCAN on a slab, with HSE06 for the band edges that are marked so", "program": "dft", "known_error": "In our tests on ten faces, ionisation energies were on average 0.4 eV off in HSE06 and 0.8 in r²SCAN, and up to 1.1 and 1.7 too low (MgO), and seven faces' affinities 0.3 and 0.4 eV off on average, and up to 0.9 and 1.2; the surface energy is untested."}, "notes": ["The band edges are the crystal's own, and leave out the face's states in the gap.", "The cut parts a slightly buckled plane of atoms, and a face that ends in the whole plane can have very different values.", "The cut breaks 5.1 Bi–F (2.27 Å) bonds per nm², for the two new faces together.", "The slab is bare and stoichiometric. A learned potential (PET-OMat) chose its cut and starting positions, from which r²SCAN relaxed it, with its middle held. A reconstruction may have been missed.", "The remaining notes are on the crystal's structure and ground state.", "Without spin–orbit coupling, the gap in r²SCAN of a compound of Pb, Bi or Po can be far wider than the real one, as it is in PbTe and Bi₂Te₃.", "With spin–orbit coupling a gap in r²SCAN is usually too narrow, so it needn't be nearer the real one than the gap without."], "caution": "Some of these results are doubtful; see the notes after them.", "structure": {"cell": {"a": 8.882}, "sites": [["Y", "4a", 0, 0, 0], ["Bi", "4b", 0.5, 0.5, 0.5], ["F", "24e", 0.245, 0, 0]], "relaxed_in": "r²SCAN", "starting_structure": "a calculated one from the Alexandria database", "slab": {"atoms": 40, "thickness_A": 22.2, "surface_cell": {"a": 6.28, "b": 6.28, "gamma": 90.0}}}, "values": {"surface_energy_J_per_m2": 0.37, "ionisation_energy_eV": 8.83, "electron_affinity_eV": 2.78, "ionisation_energy_hse06_eV": 9.51, "electron_affinity_hse06_eV": 2.58, "gap_at_face_eV": 5.35, "filled_surface_states_above_valence_top_eV": 0.13, "empty_surface_states_below_conduction_bottom_eV": 0.56, "tensile_surface_stress_averaged_over_directions_N_per_m": 0.9, "outer_atoms_move_out_from_slab_middle_A": {"F": -0.21}}, "ground_state": {"method": "r²SCAN", "program": "dft", "energy_above_hull_meV_per_atom": 117, "magnetic_order": "none"}, "notes_on_the_results": {"notes": ["The gap at the face isn't converged with thickness: a thinner slab's is at most 5.04 eV.", "The gap is wider than any in our tests, so the band edges may be off by more than in those.", "The values leave out spin–orbit coupling, which takes the crystal's gap from 6.04 to 4.78 eV, and can move both band edges.", "The remaining notes are on the crystal's structure and ground state.", "The crystal's relaxation began in space group R-3 with 8 atoms in the primitive cell, and ended within 0.03 Å of the higher symmetry of space group Fm-3m."]}, "run_times": {"this_property": ["The learned potential PET-OMat, first guess at the structure, which DFT may not use (8 atoms): 8 s on 4 vCPUs (Intel Xeon).", "The learned potential PET-OMat, screening and relaxations of candidate slabs, 3 runs (at most 128 atoms): from 73 s (1 face) to 5.5 min (8 faces) on 16 vCPUs (Intel Xeon), summing to 7.9 min.", "r²SCAN relaxation in a fixed cell, 5 runs (cell with vacuum): from 14 s (24 atoms, 9 k-points, 6 steps) to 33 s (48 atoms, 6 k-points, 11 steps) on 16 vCPUs (AMD EPYC), summing to 2.0 min.", "r²SCAN single point, 5 runs (cell with vacuum): from 11 s (24 atoms, 16 k-points) to 24 s (48 atoms, 8 k-points) on 16 vCPUs (AMD EPYC), summing to 88 s.", "r²SCAN single point, 4 runs: from 6 s (8 atoms, 96 k-points) to 8 s (16 atoms, 40 k-points) on 4 vCPUs (AMD EPYC), summing to 28 s.", "r²SCAN single point with band energies, 2 runs (bands at 20 k-points, cell with vacuum): 42 s (48 atoms, 12 k-points) and 45 s (40 atoms, 16 k-points) on 16 vCPUs (AMD EPYC).", "r²SCAN single point with band energies, 2 runs (8 atoms, bands at 1 k-point): 3 s (3×3×3 k-mesh) and 3 s (50 k-points) on 4 vCPUs (AMD EPYC).", "HSE06 single point with band energies (8 atoms, 3×3×3 k-mesh, bands at 3 k-points): 9 s on 16 vCPUs (AMD EPYC).", "HSE06 single point (24 atoms, 4 k-points, cell with vacuum): 15 s on 16 vCPUs (AMD EPYC).", "Together these used 3.6 vCPU-hours.", "These runs were for 3 cuts of its faces together."]}}